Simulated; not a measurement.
{"formula": "Cu2Zn0.25Co0.75GeS4", "space_group": "I-42m", "property": "random alloy", "of": {"alloy": "Cu2Zn1-xCoxGeS4", "x": 0.75}, "method": {"name": "r²SCAN on a special quasirandom cell of 128 atoms, at 0 K and without the entropy of mixing; the gap is HSE06's without spin–orbit coupling, from that cell's highest filled level to its lowest empty one", "program": "The DFT code, and icet 4.0 for the arrangement", "known_error": "We have no test on such alloys, and in our tests on seven alloys with a gap and no moments, whose interaction parameters were between 0 and 0.25 eV, those lay 0.03 eV from measured or fitted values on average, usually above."}, "notes": ["In our tests two codes' mixing energies differed by up to 1.3 meV per atom, which here would be 0.06 eV in the interaction parameter.", "Without a U, r²SCAN's gap in a compound with moments on an open d shell can be several times too narrow, or missing.", "r²SCAN can choose the wrong magnetic order for an end member, or give one to a crystal that really has none.", "The cell holds only 4 Zn atoms, so it is a rough stand-in for a random alloy.", "The distances are means over each shared site's 4 nearest atoms."], "structure": {"cell": {"a": 5.252, "c": 10.557}, "sites": [["Cu", "4d", 0, 0.5, 0.25], [{"Zn": 0.25, "Co": 0.75}, "2a", 0, 0, 0], ["Ge", "2b", 0, 0, 0.5], ["S", "8i", 0.2466, 0.2466, 0.3742]], "relaxed_in": "r²SCAN", "starting_structure": "one between the relaxed Cu2ZnGeS4 and Cu2CoGeS4, both begun in the structure of Cu2ZnGeS4, which is a calculated one from the Materials Project"}, "values": {"band_gap_eV": null, "mixing_energy_meV_per_atom": 0.1, "interaction_parameter_eV_per_shared_site": 0.002, "formation_energy_eV_per_atom": -0.483, "net_spin_moment_μB_per_atom": 0.0, "mean_sizes_of_spin_moments_in_atomic_spheres_μB": {"Co": 2.24}, "density_g_per_cm3": 4.43, "volume_Å3_per_atom": 18.2, "volume_above_vegards_law_percent": -0.2, "mean_nearest_neighbour_distances_Å": {"Zn–S": 2.34, "Co–S": 2.29}}, "ground_state": {"method": "r²SCAN", "program": "dft", "energy_above_hull_meV_per_atom": 0}, "notes_on_the_results": {"notes": ["Its gap in HSE06 has no value. The magnetic cell is over our size limit for HSE06, of about 1370 valence electrons.", "The cell's spins were started in the antiferromagnetic order that was found for Cu2CoGeS4. No other start was tried, so a lower state may exist, and a real alloy's spins may be disordered. The mixing energy is taken from each end member's own lowest state, which for Cu2ZnGeS4 has no moments.", "The structure is the supercell's average, in Cu2ZnGeS4's symmetry, and the atoms lie up to 0.04 Å from its sites. A learned potential took the relaxation's first steps, and DFT finished it.", "The formation energy is relative to fcc Cu, ferromagnetic fcc Co (lower in r²SCAN than its usual form), hcp Zn, diamond Ge and orthorhombic S₈."]}, "run_times": {"this_property": ["r²SCAN single point, 3 runs (8 atoms): from 7 s (245 k-points) to 20 s (75 k-points, spin-polarised) on 4 vCPUs (Intel Xeon), summing to 35 s.", "r²SCAN relaxation (8 atoms, 147 k-points, 4 steps): 9 s on 4 vCPUs (Intel Xeon 6975P-C).", "r²SCAN single point with band energies, 2 runs (8 atoms, 147 k-points): 4 s (bands at 3 k-points) and 18 s (bands at 90 k-points) on 4 vCPUs (Intel Xeon 6975P-C).", "The learned potential PET-OMat, first guess at the structure, which DFT may not use (8 atoms): 9 s on 4 vCPUs (AMD EPYC).", "r²SCAN single point, 8 runs: from 7 s (8 atoms, 75 k-points, light settings) to 45 s (16 atoms, 64 k-points, spin-polarised, light settings) on 4 vCPUs (Intel Xeon), summing to 3.2 min.", "r²SCAN single point, 3 runs (spin-polarised): from 7 s (16 atoms, 64 k-points, light settings) to 5.3 min (128 atoms, 3×3×3 k-mesh) on 16 vCPUs, summing to 5.8 min.", "r²SCAN relaxation (8 atoms, 147 k-points, spin-polarised, 5 steps): 49 s on 4 vCPUs (Intel Xeon).", "r²SCAN relaxation (128 atoms, 8 k-points, spin-polarised, 5 steps): 9.0 min on 16 vCPUs (Intel Xeon).", "r²SCAN single point with band energies, 7 runs (spin-polarised): from 17 s (16 atoms, 144 k-points, bands at 32 k-points) to 52 min (128 atoms, 3×3×3 k-mesh, bands at 41 k-points) on 16 vCPUs, summing to 2.3 h.", "The learned potential PET-OMat, relaxations of the shaken end members, with the choice of their supercell (128 atoms): 44 s on 4 vCPUs (AMD EPYC).", "icet and the learned potential PET-OMat, search for a special quasirandom structure, and its relaxation to start DFT from (128 atoms): 33 s on 4 vCPUs (Intel Xeon).", "Together these used 41 vCPU-hours.", "Its runs, timed or not, include those on its pure end members."]}}